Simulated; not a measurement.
{"material": "amorphous Sn₀.₉Ta₀.₁O₂.₀₅ on GaN", "family": "amorphous insulators on GaN and silicon carbide", "design": {"channel": "GaN", "host": "Sn", "guest": "Ta", "share": 0.1, "nitrogen": 0}, "what": "one cell of amorphous Sn₀.₉Ta₀.₁O₂.₀₅", "formula": "Sn32Ta4O74", "method": "Quenched from the melt with the learned potential PET-MAD, which also gave the vibrations, and relaxed with its cell in r²SCAN (our DFT code). The gap with vibrations is from one snapshot, so its difference from the gap at rest is noisy. A gap is at Γ. It passes over one filled level for every 20 anions, and up to as many empty ones that are spread over fewer than ten atoms. The optical permittivity is from r²SCAN in VASP.", "check_against_measurements": {"summary": "Barriers for holes were compared with 18 photoemission values from three groups, mostly of simple oxides on GaN. A change of insulator within one group's values was 0.63 eV off, against 1.03 eV for predicting no change, but among the metal oxides alone it was hardly better than predicting no change. Barriers for electrons failed the same check (1.6 eV off, no better than no change), and oxynitrides, the interface's own dipole and the other properties are unchecked.", "properties": {"barrier for holes": {"bar": "missed, with an error in a change of 0.63 eV, where 0.5 was allowed and predicting no change gives 1.03", "least_change_taken_as_resolved": "0.65 eV"}}, "failed": {"barrier for electrons": "an error in a change of 1.63 eV, against a bar of 0.50 and 1.60 for predicting no change"}}, "known_limit": "Against 12 measured cases on GaN and SiC, ten of this method's conduction edges were within about 0.8 eV, as often high as low. MgO's was about 3 eV too low, and that of an oxide of Al and Ti 1.5 eV too high. So a change in the barrier for electrons between insulators was no better than predicting none.", "caveats": ["By our own rule, a cell is partly crystallised if its cations' strongest Bragg peak is over half a perfect crystal's. Glassy ones have 0.15 to 0.4 of it, and some lie between.", "The hybrid's gaps of these glasses can miss those of real films by about 2 eV either way. Silica's is 9.9 eV against a measured 8.9 (Afanas'ev and Stesmans, 2000), and MgO's barriers on GaN are 2.3 eV for holes and 0.1 for electrons, against a measured 1.2 and 2.8 (Supardan and colleagues, 2019)."], "quench_ps": 14.1, "partly_crystallised": false, "density_g_cm3": 6.137, "optical_permittivity_zz": 3.894, "gap_ev": {"r2scan": 1.781, "hse06": 2.747, "dielectric_dependent_pbe0": 3.537, "dielectric_dependent_pbe0_with_vibrations": 3.511}, "cations": {"Sn": {"anions_around": 5.688, "median_bond_angstrom": 2.056}, "Ta": {"anions_around": 6.0, "median_bond_angstrom": 2.005}}, "largest_force_left_ev_angstrom": 0.048, "structure_from_learned_potential": {"lattice_angstrom": [[11.659, 0.0, 0.0], [0.0, 11.659, 0.0], [0.0, 0.0, 11.659]], "sites_fractional": [["O", 0.5188, 0.513, 0.8329], ["Sn", 0.6439, 0.6441, 0.6123], ["O", 0.0541, 0.3154, 0.8026], ["O", 0.2886, 0.3607, 0.6114], ["O", 0.4946, 0.0866, 0.6113], ["Ta", 0.9378, 0.9285, 0.2587], ["Sn", 0.2258, 0.3024, 0.7828], ["Ta", 0.3007, 0.9899, 0.7309], ["Sn", 0.3661, 0.8707, 0.9981], ["O", 0.2829, 0.9799, 0.3369], ["Sn", 0.2912, 0.6189, 0.0683], ["O", 0.7244, 0.6408, 0.8946], ["O", 0.5563, 0.4103, 0.2792], ["O", 0.017, 0.9056, 0.1138], ["O", 0.2014, 0.2499, 0.9506], ["O", 0.9088, 0.2312, 0.0391], ["Sn", 0.4047, 0.2197, 0.5546], ["O", 0.3625, 0.8978, 0.616], ["O", 0.5523, 0.9498, 0.3726], ["O", 0.3909, 0.3245, 0.8243], ["Sn", 0.264, 0.5822, 0.332], ["Sn", 0.8545, 0.315, 0.1759], ["Sn", 0.5339, 0.2463, 0.2398], ["O", 0.9935, 0.1376, 0.5547], ["O", 0.0463, 0.0025, 0.3423], ["O", 0.4551, 0.8504, 0.1605], ["O", 0.3794, 0.6971, 0.9383], ["Sn", 0.4078, 0.4588, 0.7067], ["O", 0.2395, 0.6915, 0.6748], ["O", 0.5366, 0.7324, 0.494], ["O", 0.864, 0.4663, 0.1032], ["Sn", 0.1217, 0.6608, 0.5476], ["O", 0.9369, 0.7004, 0.026], ["O", 0.7756, 0.1326, 0.4918], ["O", 0.8362, 0.3057, 0.6241], ["Ta", 0.8511, 0.8241, 0.5567], ["O", 0.2816, 0.8876, 0.8532], ["Sn", 0.4969, 0.3791, 0.9511], ["O", 0.2874, 0.1588, 0.6995], ["O", 0.8494, 0.3436, 0.3396], ["Sn", 0.859, 0.1128, 0.6534], ["O", 0.5398, 0.732, 0.7222], ["O", 0.6999, 0.2417, 0.1618], ["O", 0.4569, 0.2535, 0.0616], ["Sn", 0.788, 0.4863, 0.9545], ["Sn", 0.9443, 0.4235, 0.7141], ["Sn", 0.3915, 0.7351, 0.5867], ["Sn", 0.0155, 0.9459, 0.8142], ["O", 0.6918, 0.0606, 0.9542], ["O", 0.7083, 0.4958, 0.6542], ["O", 0.7524, 0.6941, 0.486], ["Sn", 0.7262, 0.0722, 0.1158], ["O", 0.9926, 0.7594, 0.2617], ["Sn", 0.5359, 0.5366, 0.1742], ["Sn", 0.2974, 0.1818, 0.0805], ["O", 0.0527, 0.5619, 0.6757], ["O", 0.1442, 0.9737, 0.7022], ["O", 0.8648, 0.0748, 0.2158], ["O", 0.229, 0.7902, 0.0816], ["O", 0.8033, 0.7293, 0.6871], ["O", 0.0443, 0.7648, 0.8047], ["O", 0.3507, 0.0209, 0.0787], ["O", 0.1525, 0.1649, 0.1638], ["Sn", 0.5849, 0.1052, 0.8362], ["Sn", 0.6154, 0.8059, 0.1157], ["O", 0.1061, 0.035, 0.9313], ["O", 0.3926, 0.6256, 0.2238], ["O", 0.5293, 0.1967, 0.4149], ["O", 0.6015, 0.2771, 0.8542], ["O", 0.926, 0.5476, 0.8497], ["O", 0.1652, 0.6102, 0.1943], ["O", 0.5788, 0.6504, 0.0571], ["Sn", 0.6547, 0.8084, 0.3927], ["Ta", 0.0582, 0.7465, 0.1165], ["O", 0.6934, 0.91, 0.5459], ["O", 0.6355, 0.4401, 0.036], ["O", 0.8994, 0.9431, 0.656], ["O", 0.694, 0.144, 0.706], ["O", 0.8702, 0.8873, 0.8825], ["O", 0.5505, 0.8458, 0.9542], ["O", 0.3705, 0.176, 0.2461], ["Sn", 0.9272, 0.2587, 0.4603], ["O", 0.4022, 0.4813, 0.0599], ["O", 0.4506, 0.571, 0.5927], ["Sn", 0.1798, 0.1165, 0.3265], ["O", 0.999, 0.7704, 0.5271], ["Sn", 0.1481, 0.6249, 0.811], ["O", 0.6336, 0.7063, 0.2578], ["O", 0.0763, 0.2602, 0.3614], ["O", 0.1455, 0.6057, 0.977], ["O", 0.9342, 0.1101, 0.8078], ["O", 0.5675, 0.0786, 0.191], ["Sn", 0.5474, 0.6803, 0.886], ["Sn", 0.1772, 0.3632, 0.4646], ["Sn", 0.4239, 0.9961, 0.2491], ["Sn", 0.6193, 0.0624, 0.4944], ["O", 0.5183, 0.3379, 0.6275], ["Sn", 0.6792, 0.3329, 0.7046], ["O", 0.1238, 0.5364, 0.4323], ["O", 0.8057, 0.3699, 0.8268], ["O", 0.7477, 0.9013, 0.1522], ["O", 0.272, 0.706, 0.4556], ["O", 0.8298, 0.8731, 0.3829], ["O", 0.3037, 0.4208, 0.3636], ["Sn", 0.0307, 0.1849, 0.9358], ["O", 0.2523, 0.4849, 0.7937], ["O", 0.2612, 0.2017, 0.4615], ["Sn", 0.8781, 0.7218, 0.856], ["O", 0.4346, 0.0382, 0.8419], ["O", 0.0288, 0.3709, 0.559]]}, "structure_after_r2scan": {"lattice_angstrom": [[11.048, 0.17, -0.226], [0.17, 12.018, -0.309], [-0.226, -0.309, 11.644]], "sites_fractional": [["O", 0.5438, 0.4923, 0.8337], ["Sn", 0.6758, 0.6522, 0.6139], ["O", 0.0413, 0.3429, 0.7749], ["O", 0.2686, 0.3634, 0.6105], ["O", 0.4615, 0.0749, 0.6021], ["Ta", 0.9343, 0.9244, 0.2661], ["Sn", 0.2096, 0.2981, 0.7852], ["Ta", 0.3292, 0.9933, 0.7176], ["Sn", 0.3711, 0.8628, 0.992], ["O", 0.2799, 0.9832, 0.323], ["Sn", 0.2977, 0.6218, 0.0676], ["O", 0.7374, 0.6519, 0.8832], ["O", 0.538, 0.4156, 0.2878], ["O", 0.0099, 0.8994, 0.1161], ["O", 0.1806, 0.239, 0.9456], ["O", 0.8754, 0.2059, 0.0567], ["Sn", 0.3877, 0.2231, 0.5628], ["O", 0.3823, 0.8796, 0.612], ["O", 0.5455, 0.9395, 0.3781], ["O", 0.3831, 0.3304, 0.8358], ["Sn", 0.2678, 0.5633, 0.3276], ["Sn", 0.807, 0.3413, 0.1503], ["Sn", 0.5134, 0.2519, 0.26], ["O", 0.9906, 0.1544, 0.5421], ["O", 0.0513, 0.0013, 0.3455], ["O", 0.4674, 0.8445, 0.1567], ["O", 0.3798, 0.6887, 0.9339], ["Sn", 0.3924, 0.457, 0.7137], ["O", 0.2353, 0.6858, 0.6753], ["O", 0.5431, 0.7055, 0.4954], ["O", 0.906, 0.4624, 0.1003], ["Sn", 0.1212, 0.6534, 0.5359], ["O", 0.9154, 0.6991, 0.029], ["O", 0.7652, 0.1294, 0.4868], ["O", 0.8098, 0.2982, 0.6546], ["Ta", 0.8627, 0.8397, 0.5541], ["O", 0.3144, 0.89, 0.8361], ["Sn", 0.5069, 0.3684, 0.9648], ["O", 0.2818, 0.165, 0.6963], ["O", 0.8212, 0.3432, 0.3197], ["Sn", 0.8675, 0.1339, 0.6562], ["O", 0.5477, 0.7121, 0.7238], ["O", 0.6705, 0.24, 0.164], ["O", 0.4468, 0.2566, 0.0687], ["Sn", 0.8508, 0.5351, 0.9619], ["Sn", 0.9286, 0.4349, 0.6811], ["Sn", 0.3945, 0.7172, 0.5957], ["Sn", 0.0309, 0.9543, 0.8032], ["O", 0.6769, 0.0414, 0.9782], ["O", 0.742, 0.5024, 0.6454], ["O", 0.7744, 0.6983, 0.4829], ["Sn", 0.7257, 0.08, 0.1354], ["O", 0.0016, 0.7621, 0.2633], ["Sn", 0.5533, 0.5376, 0.1827], ["Sn", 0.2952, 0.1689, 0.0661], ["O", 0.0436, 0.5622, 0.6492], ["O", 0.1614, 0.9813, 0.6962], ["O", 0.8591, 0.0781, 0.2536], ["O", 0.2363, 0.7932, 0.0862], ["O", 0.8135, 0.7508, 0.6866], ["O", 0.0522, 0.7794, 0.8092], ["O", 0.3636, 0.0153, 0.072], ["O", 0.1342, 0.1466, 0.1375], ["Sn", 0.6097, 0.1036, 0.8412], ["Sn", 0.6357, 0.7958, 0.1149], ["O", 0.1175, 0.0132, 0.9454], ["O", 0.4005, 0.6229, 0.2306], ["O", 0.5128, 0.197, 0.4294], ["O", 0.6234, 0.2708, 0.868], ["O", 0.952, 0.5808, 0.8329], ["O", 0.1681, 0.613, 0.1902], ["O", 0.6006, 0.639, 0.0567], ["Sn", 0.6459, 0.7993, 0.4014], ["Ta", 0.0625, 0.7476, 0.116], ["O", 0.6856, 0.9027, 0.551], ["O", 0.6568, 0.4317, 0.0688], ["O", 0.9117, 0.9625, 0.6501], ["O", 0.6926, 0.0991, 0.6955], ["O", 0.8749, 0.9145, 0.8791], ["O", 0.5617, 0.829, 0.9543], ["O", 0.3453, 0.1798, 0.2396], ["Sn", 0.8992, 0.2328, 0.4188], ["O", 0.4144, 0.4877, 0.0562], ["O", 0.4367, 0.5542, 0.597], ["Sn", 0.1753, 0.1195, 0.3123], ["O", 0.0182, 0.7848, 0.5279], ["Sn", 0.1318, 0.6242, 0.8046], ["O", 0.6495, 0.7013, 0.2583], ["O", 0.0574, 0.2536, 0.3337], ["O", 0.1388, 0.6254, 0.9785], ["O", 0.9556, 0.1219, 0.8139], ["O", 0.5663, 0.0838, 0.2207], ["Sn", 0.5544, 0.6661, 0.8867], ["Sn", 0.1505, 0.3615, 0.4515], ["Sn", 0.4282, 0.9886, 0.2451], ["Sn", 0.61, 0.0552, 0.5092], ["O", 0.515, 0.3364, 0.6447], ["Sn", 0.6707, 0.3723, 0.7373], ["O", 0.112, 0.5313, 0.4157], ["O", 0.8109, 0.4143, 0.8453], ["O", 0.7575, 0.9063, 0.1615], ["O", 0.2759, 0.6885, 0.4518], ["O", 0.8312, 0.8764, 0.3896], ["O", 0.2907, 0.4034, 0.3536], ["Sn", 0.0247, 0.1507, 0.9835], ["O", 0.2449, 0.492, 0.8074], ["O", 0.2423, 0.2053, 0.4566], ["Sn", 0.8779, 0.7539, 0.8549], ["O", 0.4438, 0.0606, 0.838], ["O", 0.9824, 0.3736, 0.5204]]}, "run_times": ["r²SCAN and HSE06 on the channel's crystal in our DFT code (4 atoms): 11 s on 16 vCPUs (Intel Xeon).", "melt, quench and vibrations of the glass with PET-MAD, 6 runs (110 atoms): 2,074 to 2,955 s each on 4 vCPUs (AMD EPYC).", "r²SCAN relaxation of the glass in our DFT code, 6 runs (110 atoms): 148 to 590 s each on 16 vCPUs (AMD EPYC, Intel Xeon).", "levels of the glass in our DFT code, once with HSE06 and twice with dielectric-dependent PBE0, 6 runs (110 atoms): 333 to 994 s each on 16 vCPUs (AMD EPYC, Intel Xeon).", "melt and quench of the insulator on the channel with PET-MAD, 10 runs (293 atoms): 1,100 to 2,008 s each on 16 vCPUs (AMD EPYC).", "r²SCAN relaxation of the stack in our DFT code, 10 runs (383 atoms): 364 to 885 s each on 16 vCPUs (AMD EPYC, Intel Xeon)."]}